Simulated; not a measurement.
{"formula": "CeAg2HgCl8", "space_group": "P2/m", "property": "orbital make-up of the electronic states", "method": {"name": "r²SCAN+rVV10, with Löwdin's projections of the states", "program": "our DFT code", "known_error": "In our tests on 61 crystals, our DFT code and VASP agreed within 0.05 eV on a centre and 1 point on a share nine times in ten, but another choice of orbitals often changes a share by 10 to 60% of itself, and typically moves a centre by 0.1 eV, or by 0.3 for an early metal's d and 0.7 for a metal's p."}, "notes": ["Our DFT code projects the states on free atoms' orbitals, made orthogonal by Löwdin's method, and our own script averages over energy, so counts and shares are approximate.", "A shell's centre is the mean energy of the middle 80% of its filled states, over all its element's atoms, and its marks are the means around their 10% and 90% points. Its count includes its share of the bonds, so a formally empty shell has one too.", "The shares of the highest filled and the lowest empty state are means over any states that are degenerate with them. Those within 0.3 eV can differ, since a flatter band nearby can outweigh that state.", "The rest of the states lies in shells that aren't named, such as most elements' outer s, or in no orbital, as between the atoms. Most metals' empty p shells aren't projected on, so their neighbours' counts and shares take in part of that weight.", "The d shell of Ce is wide enough to take in part of the neighbours' states, so its weight in the filled states can be too high.", "These states are calculated without spin–orbit coupling, which would split Ce 4f and Hg 5d.", "The remaining notes are on the crystal's structure and ground state.", "r²SCAN+rVV10 puts Cu's and Ag's filled d levels too high, so such a compound's gap is typically 1 to 2 eV too narrow, and can close.", "With spin–orbit coupling a gap in r²SCAN+rVV10 is usually too narrow, so it needn't be nearer the real one than the gap without."], "values": {"filled_shells": {"Ag 4d": {"electrons_per_atom": 9.9, "centre_eV": -1.76, "lower_mark_eV": -3.4, "upper_mark_eV": -0.4}, "Ce 5d": {"electrons_per_atom": 1.9, "centre_eV": null, "lower_mark_eV": null, "upper_mark_eV": -1.4}, "Ce 4f": {"electrons_per_atom": 1.0, "centre_eV": -1.45, "lower_mark_eV": -3.0, "upper_mark_eV": -0.3}, "Hg 5d": {"electrons_per_atom": 9.9, "centre_eV": -5.89, "lower_mark_eV": -6.5, "upper_mark_eV": -4.2}, "Cl 3p": {"electrons_per_atom": 5.4, "centre_eV": -2.48, "lower_mark_eV": -4.1, "upper_mark_eV": -0.9}}, "shares_within_0.3_eV_of_the_valence_band_top_percent": {"Ag 4d": 46, "Cl 3p": 45, "Ce 4f": 4, "Ce 5d": 1, "Hg 5d": 1, "the rest": 2}, "shares_within_0.3_eV_of_the_conduction_band_bottom_percent": {"Ce 4f": 96, "Cl 3p": 3}, "shares_of_the_highest_filled_state_percent": {"Cl 3p": 51, "Ag 4d": 46, "Ce 5d": 2, "Hg 5d": 1, "the rest": 1}, "shares_of_the_lowest_empty_state_percent": {"Ce 4f": 100}}, "structure": {"cell": {"a": 6.03, "b": 8.276, "c": 6.262, "beta": 93.3}, "sites": [["Ag", "2i", 0, 0.2591, 0], ["Ce", "1g", 0.5, 0, 0.5], ["Hg", "1h", 0.5, 0.5, 0.5], ["Cl", "2m", 0.2383, 0, 0.1548], ["Cl", "2n", 0.2478, 0.5, 0.1813], ["Cl", "4o", 0.2571, 0.2315, 0.6647]], "relaxed_in": "r²SCAN+rVV10", "starting_structure": "a calculated one from the Alexandria database"}, "ground_state": {"method": "r²SCAN+rVV10", "program": "our DFT code", "energy_above_hull_meV_per_atom": 26, "magnetic_order": "none"}, "notes_on_the_results": {"notes": ["Part of Ce 5d lies far down, among the s bands, which pull its lower mark down to −14.8 eV, and can pull its centre too, which comes out at −4.86 eV, so neither is given as a value.", "Energies are from the valence-band top, and states are counted down to −12 eV, or −17 for Ce 5d, Hg 5d and Cl 3p. A shell may have gaps between its marks, so its centre is a mean and needn't be a level. Weight in a distant band can pull a mark far out, and the centre too."]}, "run_times": {"this_property": ["Our DFT code, r²SCAN+rVV10 single point with density of states (12 atoms, 100 k-points, 567-point k-mesh for the density of states): 71 s on 16 vCPUs (Intel Xeon)."]}}